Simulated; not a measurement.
{"formula": "YbAlPO", "space_group": "Pmc2_1", "property": "Bader charges", "method": {"name": "r²SCAN, with Bader's analysis of the density", "program": "our DFT code", "known_error": "In our tests on over 100 crystals, our DFT code's and VASP's mean charges of an element differed by 0.01 e in the median, and by about 0.3 e at most, in perchlorates, where our DFT code's match a calculation with all the electrons."}, "notes": ["A Bader charge is not an oxidation state: in a salt it's usually smaller, and in an alloy it also counts how the atoms share the space.", "Our own script averages the atoms' charges, and gives any maximum of the density on a bond between two like atoms of a non-metal or metalloid to those atoms.", "The values leave out spin–orbit coupling.", "The remaining notes are on the crystal's structure and ground state.", "r²SCAN binds trivalent Yb too weakly, by about 0.6 eV for each Yb atom beyond its usual error, and divalent YbCl₂ by 0.4, in our tests against measurement.", "r²SCAN puts ytterbium's filled 4f states too high, so the real gap may be much wider than r²SCAN's.", "With spin–orbit coupling a gap in r²SCAN is usually too narrow, so it needn't be nearer the real one than the gap without."], "values": {"mean_charges_e": {"Yb": 1.53, "Al": 2.37, "P": -2.18, "O": -1.72}, "mean_basin_volumes_Å3": {"Yb": 17.3, "Al": 4.9, "P": 36.2, "O": 16.1}}, "structure": {"cell": {"a": 4.009, "b": 6.641, "c": 5.594}, "sites": [["Yb", "2a", 0, 0.2114, 0], ["Al", "2b", 0.5, 0.3789, 0.4015], ["P", "2a", 0, 0.2153, 0.5032], ["O", "2b", 0.5, 0.3872, 0.0697]], "relaxed_in": "r²SCAN", "starting_structure": "a calculated one from the Open Quantum Materials Database"}, "ground_state": {"method": "r²SCAN", "program": "our DFT code", "energy_above_hull_meV_per_atom": 125, "magnetic_order": "none"}, "notes_on_the_results": {"notes": ["The remaining notes are on the crystal's structure and ground state.", "Spin–orbit coupling takes the ground state's density of states at the Fermi level from 0.00 to 1.21 per eV per atom."]}, "run_times": {"this_property": ["Our DFT code, r²SCAN single point with Bader charges (8 atoms, 240 k-points): 18 s on 4 vCPUs (AMD EPYC)."]}}